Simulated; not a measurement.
{"formula": "Sr2YGaTe5", "space_group": "Cmc2_1", "property": "vacancy", "of": {"defect": "Y vacancy", "charge": 0}, "method": {"name": "r²SCAN+rVV10 supercell, relaxed in a fixed cell", "program": "dft", "known_error": "In 25 pure metals the vacancy's energy was 0.3 eV from the measured one on average and up to 1.1 eV off, and five vacancies other than O's in compounds with a gap were 0.2 to 1.1 eV too low; no alloy or metallic compound was checked, and of magnetic compounds only two oxides, whose O vacancies were 0.3 and 0.9 eV too high."}, "notes": ["It is in a supercell of 90 atoms that repeats every 13.7 Å.", "In the compound the chemical potential of Y is at most its element's, and wherever it is lower, the vacancy costs less by as much.", "Only the neutral defect was calculated, though in a crystal with a gap a charged one may cost less.", "The values leave out spin–orbit coupling.", "The remaining notes are on the crystal's structure and ground state.", "Without spin–orbit coupling, a narrow gap in r²SCAN+rVV10 of a compound of Sb, Te, Hg or Tl can be too wide as well as too narrow.", "With spin–orbit coupling a gap in r²SCAN+rVV10 is usually too narrow, so it needn't be nearer the real one than the gap without."], "values": {"formation_energy_with_its_atom_put_in_its_element_eV": 6.42, "the_same_with_no_atom_moved_eV": 7.0, "element_as": "hcp Y (space group P6_3/mmc, ferromagnetic in r²SCAN+rVV10, unlike the real metal; the moments lower that metal by about 40 meV per Y atom)", "change_of_net_moment_muB": 1.0}, "structure": {"cell": {"a": 4.355, "b": 19.865, "c": 13.715}, "sites": [["Sr", "4a", 0, 0.1194, 0], ["Sr", "4a", 0, 0.1249, 0.3582], ["Y", "4a", 0, 0.2048, 0.6582], ["Ga", "4a", 0, 0.4404, 0.2521], ["Te", "4a", 0, 0.0438, 0.6399], ["Te", "4a", 0, 0.2937, 0.0055], ["Te", "4a", 0, 0.3134, 0.319], ["Te", "4a", 0, 0.3555, 0.6774], ["Te", "4a", 0, 0.4981, 0.9167]], "relaxed_in": "r²SCAN+rVV10", "starting_structure": "a calculated one from the Alexandria database"}, "ground_state": {"method": "r²SCAN+rVV10", "program": "dft", "energy_above_hull_meV_per_atom": 9, "magnetic_order": "none"}, "notes_on_the_results": {"notes": ["Relaxing moves the nearest atoms: 6 Te by between 1.31 Å inwards and 0.24 Å outwards. The only distance that shortens by 0.4 Å or more, to under 3.6 Å, is Te–Te, from 4.32 to 2.79 Å.", "The crystal's gap in r²SCAN+rVV10 is 0.86 eV, and the vacancy leaves 1.0 empty states in it, about 0.3 eV above the valence band.", "A learned potential (PET-OMat) gave DFT its first guess. It also pushed the atoms around this vacancy to look for other minima, and the lowest that it reached in that way led DFT to a higher form. Eight further starting structures for DFT had a new bond between two of the vacancy's anions, or one anion moved into the empty site. One of the first kind gave the lowest form. Also relaxed: the same site from a starting structure with an anion in the empty site, 0.10 eV higher (its largest move is Te's 2.55 Å, its shortest new contact is Te–Te at 2.90 Å and its highest filled level lies about 1.1 eV above the valence band); the same site from a pushed guess, 0.12 eV higher (its largest move is Te's 0.92 Å and its shortest new contact is Te–Te at 2.81 Å); the same site from a starting structure with an anion in the empty site, 0.25 eV higher (its largest move is Te's 2.57 Å, its shortest new contact is Te–Te at 2.95 Å and its highest filled level lies about 1.0 eV above the valence band); the same site from its first guess, 0.37 eV higher; the same site from a starting structure with bonded anions, 0.61 eV higher; the same site from a starting structure with an anion in the empty site, 0.74 eV higher."]}, "run_times": {"this_property": ["The learned potential PET-OMat, relaxations of a supercell with a vacancy (89 atoms, 1 defect position): 57 s on 16 vCPUs (AMD EPYC).", "r²SCAN+rVV10 relaxation in a fixed cell, 18 runs (4 k-points): from 63 s (89 atoms, 5 steps) to 8.7 min (89 atoms, spin-polarised, 8 steps) on 16 vCPUs, summing to 62 min.", "r²SCAN+rVV10 single point, 32 runs: from 29 s (18 atoms, 135 k-points) to 13 min (89 atoms, 3×3×3 k-mesh, spin-polarised) on 16 vCPUs, summing to 1.7 h.", "Together these used 44 vCPU-hours.", "Its runs, timed or not, include those on the perfect crystal, but not any shared ones behind its element's energy."]}}